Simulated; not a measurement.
{"formula": "SrHfN2", "space_group": "P4/nmm", "property": "lattice thermal conductivity", "of": {"temperature_K": 600}, "method": {"name": "the phonons' Boltzmann equation with three-phonon, four-phonon and isotope scattering, and wave-like tunnelling between branches, on forces from r²SCAN", "program": "The DFT code, phono3py 4.13 and FourPhonon 1.3, with our own scripts for the force constants", "known_error": "In our test of r²SCAN near 300 K on 7 crystals with such strongly damped phonons, it was typically a factor of 1.4 from the measured value, and mostly too low."}, "notes": ["The crystal is taken as perfectly ordered, and any mixing of its elements on one kind of site, as in a solid solution, would usually lower the conductivity, and greatly if their masses differ widely.", "The conductivity is a mean over directions, for the perfect lattice as it is at 0 K, whether or not that survives to this temperature.", "The force constants were fitted to the forces in 90 randomly displaced supercells, with Born charges found by perturbation theory with r²SCAN.", "The strongest bonds set the cubic forces' share, which says little of a loosely held atom.", "The carriers' medians are weighted by the heat that each mode carries, and that of the free path needn't be the product of the other two. These medians follow whichever modes still carry the heat, so more scattering can raise them.", "Branches are counted from the lowest at each wavevector.", "The phonons' mesh has 1,183 wavevectors, and a listed mode's share of the heat is that of all its equivalent wavevectors together. The modes nearest Γ also stand for the longer waves that the mesh misses, so their shares, and those of the lowest frequencies, depend on the mesh. The four-phonon rates are sampled at random, so the lifetime and share of a mode that is scattered mostly that way can be far off.", "Tunnelling between branches is in the conductivity, and is left out of the shares of the heat and of the medians.", "Wavevectors q are in the reciprocal axes of the conventional cell.", "The values leave out spin–orbit coupling.", "The remaining notes are on the crystal's structure and ground state.", "The gap in r²SCAN is typically 20 to 30% too narrow, by our tests."], "caution": "Some of these results are doubtful; see the notes after them.", "structure": {"origin_choice": 2, "cell": {"a": 4.027, "c": 8.218}, "sites": [["Sr", "2c", 0.25, 0.25, 0.3574], ["Hf", "2c", 0.25, 0.25, 0.9072], ["N", "2a", 0.75, 0.25, 0], ["N", "2c", 0.25, 0.25, 0.6651]], "relaxed_in": "r²SCAN", "starting_structure": "a calculated one from the Open Quantum Materials Database"}, "values": {"conductivity_W_per_m_K": 3.2, "conductivity_by_axis_W_per_m_K": {"a": 3.4, "b": 3.4, "c": 2.8}, "isotopically_pure_conductivity_W_per_m_K": 3.2, "conductivity_in_100_nm_grains_W_per_m_K": 2.8, "conductivity_by_axis_within_one_100_nm_grain_W_per_m_K": {"a": 3.0, "b": 3.0, "c": 2.3}, "frequency_below_which_heat_is_carried_in_100_nm_grains_cm-1": {"50%": 106, "90%": 544}, "percent_of_heat_by_the_lowest_three_branches_in_100_nm_grains": 46, "lattice_thermal_diffusivity_mm2_per_s": 1.4, "isochoric_heat_capacity_MJ_per_m3_K": 2.34, "heat_carriers": {"median_free_path_nm": 5.0, "median_speed_km_per_s": 2.7, "median_lifetime_ps": 2.2, "percent_of_heat_capacity_that_carries_half_the_heat": 4.1}, "frequency_below_which_heat_is_carried_cm-1": {"50%": 80, "90%": 523}, "percent_of_heat_by_frequency_cm-1": {"0 to 100": 55, "100 to 200": 16, "200 to 300": 5, "300 to 400": 7, "400 to 500": 6, "500 to 600": 7, "over 600": 4}, "percent_of_heat_by_branch": {"1": 23, "2": 13, "3": 17, "4": 2, "5": 2, "6": 1, "7 to 24": 43}, "modes_that_carry_the_most_heat": [{"branch": 3, "at": "q = (1/13, 0, 1/7)", "equivalent_wavevectors": 8, "frequency_cm-1": 42, "speed_km_per_s": 4.7, "lifetime_ps": 12, "percent_of_heat": 3.1}, {"branch": 3, "at": "q = (1/13, 0, 0)", "equivalent_wavevectors": 4, "frequency_cm-1": 30, "speed_km_per_s": 4.6, "lifetime_ps": 18, "percent_of_heat": 2.7}, {"branch": 1, "at": "q = (1/13, 0, 0)", "equivalent_wavevectors": 4, "frequency_cm-1": 17, "speed_km_per_s": 2.8, "lifetime_ps": 43, "percent_of_heat": 2.3}, {"branch": 3, "at": "q = (0, 0, 1/7)", "equivalent_wavevectors": 2, "frequency_cm-1": 29, "speed_km_per_s": 4.9, "lifetime_ps": 28, "percent_of_heat": 2.1}, {"branch": 1, "at": "q = (1/13, 0, 1/7)", "equivalent_wavevectors": 8, "frequency_cm-1": 21, "speed_km_per_s": 2.4, "lifetime_ps": 21, "percent_of_heat": 1.4}, {"branch": 3, "at": "q = (1/13, 1/13, 1/7)", "equivalent_wavevectors": 8, "frequency_cm-1": 57, "speed_km_per_s": 5.0, "lifetime_ps": 5.1, "percent_of_heat": 1.3}, {"branch": 2, "at": "q = (1/13, 0, 1/7)", "equivalent_wavevectors": 8, "frequency_cm-1": 28, "speed_km_per_s": 3.3, "lifetime_ps": 10.0, "percent_of_heat": 1.2}, {"branch": 3, "at": "q = (1/13, 1/13, 0)", "equivalent_wavevectors": 4, "frequency_cm-1": 51, "speed_km_per_s": 5.4, "lifetime_ps": 7.2, "percent_of_heat": 1.2}], "heat_capacity_weighted_anharmonic_linewidth_percent_of_frequency": 5.2, "that_linewidth_without_four_phonon_scattering_percent": 3.4, "cubic_forces_at_classical_thermal_displacements_percent_of_harmonic": 19, "four_phonon_percent_of_heat_carrying_phonons_scattering": 23, "tunnelling_percent_of_conductivity": 10}, "ground_state": {"method": "r²SCAN", "program": "dft", "energy_above_hull_meV_per_atom": 0, "magnetic_order": "none"}, "notes_on_the_results": {"notes": ["The conductivity would be 35% higher without four-phonon scattering, and 1% lower in the relaxation-time approximation.", "Our own correction for the longest sound waves, which phono3py's mesh samples poorly, gives 7% of the conductivity.", "The grains' walls are taken to scatter every phonon. The conductivity in grains includes 0.33 W/(m K) of tunnelling, which was calculated again with the walls' scattering added to the modes' widths. The values by axis within one grain include tunnelling.", "Tunnelling isn't calculated again for the mean values without four-phonon scattering and with one isotope of each element, but is held at 0.33 W/(m K).", "By the fitted force constants, the lowest optical mode at Γ is 78 cm⁻¹, moving the atoms mostly perpendicular to c, with 70% of its kinetic energy on Sr and 25% on Hf; and the lowest mode of the waves that double the cell, at Z, is 45 cm⁻¹, moving the atoms mostly perpendicular to c, with 86% of its kinetic energy on Hf and 12% on N. A mode can be low because its atoms are heavy, so these shares needn't show which atom is held most loosely.", "At 600 K its phonons are strongly damped. Heat then also shifts their frequencies, which is left out, and can change the value by a third or more.", "A separate calculation of its harmonic spectrum, by frozen waves, found no imaginary mode at its own wavevectors."]}, "run_times": {"this_property": ["Drawing of randomly displaced supercells: 1 s on 4 vCPUs (AMD EPYC).", "r²SCAN single point, 80 runs: from 13 s (24 atoms, 12 k-points) to 33 s (40 atoms, 2×2×2 k-mesh) on 4 vCPUs (AMD EPYC), summing to 30 min.", "r²SCAN single point, 14 runs: from 9 s (40 atoms, 12 k-points) to 21 s (40 atoms, 3×3×3 k-mesh) on 16 vCPUs (AMD EPYC), summing to 3.0 min.", "r²SCAN DFPT permittivity and Born charges with their ground state (8 atoms, 128 k-points, further k-points of its own for the field's response): 74 s on 4 vCPUs (AMD EPYC).", "phono3py and FourPhonon, phonon Boltzmann transport with three-phonon scattering and randomly sampled four-phonon processes, after a fit of force constants to given forces (8 atoms, 1,183 three-phonon q-points): 2.0 min on 16 vCPUs (AMD EPYC).", "Together these used 3.4 vCPU-hours."]}}